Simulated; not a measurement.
{"film": "RuSi", "face": "CsCl-type RuSi(110)", "precursor": "Ru(acac)3", "co_reactants": ["SiH3N(CH3)2"], "abbreviations": {"Hacac": "acetylacetone (enol), C5H8O2", "acac": "acetylacetonate, C5H7O2"}, "about": "A calculated cycle of thermal atomic layer deposition (ALD), in growth on one face of the film itself, so it says nothing of nucleation on another material. Its values are calculated, and use a measurement only where they say so. The precursor and the process may never have been tried, and volatility wasn't calculated. * marks an adsorbed species, (g) a gas and (s) a solid. Formulas show which atoms are joined, and no multiple bonds.", "caveat": "In rev-vdW-DF2's tests of this slab with Cl, CO and an adatom, a finer k-mesh than the energies' moved an energy of adsorption by up to 0.03 eV (1.5%), a wider cell (where the site was the same) by 0.02 eV (1.1%), and more held layers by 0.04 eV (2.2%), where the percentages are of those energies' mean size. The film is taken to be this form of the crystal, though it may grow in another, or be amorphous.", "series": ["Thermal ALD on CsCl-type RuSi(110) with SiH3N(CH3)2, in which the metal's precursor changes", "Thermal ALD on CsCl-type RuSi(110) from Ru(acac)3, in which the co-reactant changes", "Thermal ALD from Ru(acac)3 and SiH3N(CH3)2, in which the film or its face changes"], "conditions": "Ru(acac)3 at 10 Pa for 2 s, then SiH3N(CH3)2 at 100 Pa for 10 s, each followed by 5 s in vacuum.", "method": {"slab": "The slab was cut from the crystal at rev-vdW-DF2's lattice (a = 2.931 Å), and is 6.3 Å thick, with its lowest 50% of atoms held and Ru and Si outermost. In rev-vdW-DF2 it had the lowest surface energy of 8 endings of 5 low-index faces that aren't polar, each in its smallest cell, at chemical potentials midway between those of the film's equilibria with its two neighbouring solids.", "dft": "Plane-wave PAW DFT in our DFT code. Each adsorbed fragment and each step was calculated alone on a slab about 11 to 14 Å wide. Learned potentials proposed poses and paths, and rev-vdW-DF2 gave the structures and the adsorbates' harmonic vibrations. r²SCAN+rVV10, optB88-vdW and RPBE are single points on those. optB88-vdW is close kin to rev-vdW-DF2, so their agreement shows little. RPBE has no dispersion, and can leave a molecule unbound on those structures, which acts as a false barrier to its landing, so its kinetics means little for bulky precursors.", "network": "The steps were listed by rule: the loss of each ligand, the scissions of small fragments, chosen transfers of H and of ligands, and the ways to volatile products. A step outside that list may be faster. A metal complex or silane that any of our cycles doses is taken only in the pose in which it lands, even where a step makes it on the face. Some have a form that is lower by 0.2 to about 2 eV, so such a step can be far too slow. A larger ligand breaks down only by the one or two routes that a rough search with the learned potential PET-MAD found easiest, and takes H in one order. That choice matters: for one Ru precursor, adding other cycles' carbon fragments cut the growth 7 to 600 times, and the precursor's own deposition thousands of times.", "rates": "Harmonic transition-state theory, on the adsorbates' own modes less a saddle's lowest, with those under 50 cm⁻¹ raised to that, and ideal gases with their full entropy. There's no tunnelling, and equivalent paths count once. Diffusion and a molecule's landing in its adsorbed state are assumed to have no barrier. An atom joins or leaves a solid, with no barrier, as a bare adatom. On a flat face a lone one usually lies well above the solid, so the last ligand may leave more easily at a real step or island. A metal atom can also do so with one of the face's O, as at a kink, and in a further run with one halogen. Either can give etching, which may or may not be real. Where DFT's layers of a compound film's own elements, or of Al or Zn, gather into islands, atoms also pass straight between those and the solids, which can speed etching as well as growth, though a step's values are a lone adatom's. Other atoms first have to leave theirs.", "simulation": "Our own mean-field rate equations, with 15 sites a nm² and nothing fitted to measurements, ran from the clean face for up to 100 cycles. Residues can go on building up for thousands, so even a growth that isn't marked as still changing may later fall, or stop. By-products never return, one with a metal, Si or B but no C or H leaves no faster than its vapour pressure in that functional allows (where it isn't also a reactant, and the calculated solids and 100 Pa of O2 can make it up; RPBE's is often many powers of ten above the others', and can give false etching), and the face keeps its structure. In a cycle, residues stay on top and block the face, and a solid that their chemical potentials favour is only noted. The precursor was also run by itself, on the steps that all its cycles on this face share, and once more with its metal's carbides, nitrides, oxides and phosphides free to grow and one atomic layer of the film within reach. Any carbon of its own can also become graphite, with no barrier, in a third such run, and in no other. In those three its own O, and its N except on a nitride, are crowded as its other fragments are. No other solid has a surface of its own, so the model can miss the growth of an oxide that ends a real window. The cycles ended sooner only where they repeated exactly, or were very slow to integrate. Any others are marked as still changing if their deposit varied by over 5% plus 0.005 atoms a nm² in the last 30, unless they swing. A swing's mean can depend on the time steps. The metal and each calculated compound of the film's two elements can grow, with no barrier to nucleation or to mixing, though a bare metal atom reaches a compound only through its pure solid, and one atomic layer of the earlier film can react in each cycle, or in the whole of a reactant's run by itself. Many windows rest on that depth. Si or B that nothing takes up stays adsorbed, so its dose limits itself by assumption. Bare foreign adatoms that are under 1e-20 a site name no solid, unless the face also holds islands of them, or bare carbon chains.", "crowding": "A fragment's binding weakens as in DFT's layers of it, or of one with the same two or more atoms other than H, and steeply beyond the densest, which a small cell can make too sharp for a large ligand. Any other, and NH3, is raised by the layer's spreading pressure times its van der Waals footprint, and if it's volatile by at most its binding. Any attraction in DFT's layers is left out, unless single atoms gather into islands. A gas with a calculated vapour pressure counts as volatile above 1e-4 Pa, a sharp switch that can itself start or stop the growth. Only this cycle's own layers lend their curves, so another cycle on this face may crowd the same fragment differently. A molecule that may lie on top of the layer takes almost no room, so one that evaporates slowly can pile up past a layer. A metal complex's saddle is raised as its reactants are, and any other by the mean of its two sides. There are no hydrogen bonds between unlike species, so NH3 and H2O are hindered too much. In 5678 of our rev-vdW-DF2 calculations of a fragment or a saddle in a layer of another, made after this rule was chosen, the mean rise was 0.52 eV, and 0.80 eV by this rule, whose mean error was 0.50 eV (77% of the rises' mean size). 40% of those layers were of O, CO, Cl or F, and 75% on pure metals. A full layer can jam, since a step's products need their whole size in it, which can give a false lack of growth. Growth can be very sensitive to those sizes: making one residue 7% smaller cut one cycle's a hundredfold, and giving fragments that differ only in H their own sizes, in place of one, moved some onsets by over 200 K, in several functionals alike. The model also assumes that H crowds only H, that bare metal atoms crowd only each other, that a co-reactant's own O, N, halogen, Si, B, Al or Zn species crowd only each other (but for O beside a halide or oxide precursor), and that all the rest crowd each other. In DFT's layers those groups do crowd each other. The assumption stands in for a real layer's defects and for reactions on top of it, so the groups' amounts can add up to more than a real face holds. One further run has a single group. Where a layer was calculated in two cells, and its lone fragment binds more strongly in the wider one than in the narrower, that gain is left out, as is any smaller repulsion."}, "checks_against_measurements": ["This model missed our pass mark against published processes (70% of each outcome right, and temperatures within 50 K, better than guessing their median and 75% in order). So did an earlier version, whose cases guided its changes. It ran at its own doses, on flat faces, and is fitted to no case, but wasn't built blind to any. Growth counted, self-limited or not, at any temperature that the paper tried, unless one foreign solid stayed favoured. The figures are rev-vdW-DF2's. Its new cases are too few for a pass. Of 6 processes that grew the metal, it grew it in 3, but all of those are just old cases with one more dose. In 6 that grew an oxide or a nitride, it grew no metal, but nothing else either. For 7 precursors, its temperatures of decomposition were a mean 219 K from the published ones (42% of the absolute temperature; +162 K with its sign), or 120 K (23%; +40 K) if their carbon can become graphite, against 85 K for guessing their median. Many of the published ones are only upper bounds, and one is disputed. On the old cases, which are no test of the changes, it grew the metal in 19 of the 24 that did (RPBE in 4, and rev-vdW-DF2 in 2 if every adsorbate crowds every other), and wrongly in 3 of the 11 that didn't. It was off by 78 K (16%; +58 K) in 18 lowest reported temperatures of growth, against 47 K for guessing, and by 267 K (50%; +255 K) in 8 of decomposition, or 126 K (24%; +37 K) with graphite, against 86 K. Temperatures outside 50 to 650 °C count as those ends, and without graphite 9 of the 15 precursors didn't decompose below 650 °C. Most of the processes that grew the metal burn the ligands of Ru, Rh or Ir, and none confirms the model's growth from a chloride, or of a silicide or an aluminide.", "Against the tabulated enthalpies of 26 whole reactions of 12 precursors (halides, carbonyls and RuO₄), for each molecule of precursor, the mean absolute error was 1.57 eV (47% of the mean size) in rev-vdW-DF2, 1.59 (47%) in r²SCAN+rVV10, 1.94 (57%) in optB88-vdW and 1.76 (52%) in RPBE. Every one was too far uphill in every method, so the methods' spread doesn't show this error. VASP repeated three of them in all but RPBE, and was a further 0.05 to 0.36 eV uphill (2% to 13% of the error). In rev-vdW-DF2, 93 differences between them of over 0.3 eV (5.1 on average) were 15% off, and 95% had the right sign. So rev-vdW-DF2 missed our pass mark (0.5 eV and 15%). For 3 that burn two precursors' ligands, the mean absolute error was 5.53 eV (8.9% of the mean size) in rev-vdW-DF2, 4.46 (7.1%) in r²SCAN+rVV10, 5.67 (9.1%) in optB88-vdW and 4.88 (7.8%) in RPBE. So rev-vdW-DF2 missed our pass mark (the same).", "Against 15 barriers of small molecules on Ru, Rh, Ir and NiAl, derived from measurements (three are those of functionals that match molecular beams, one of them RPBE), the mean absolute error was 0.41 eV (46% of the mean size) in rev-vdW-DF2, 0.50 (55%) in r²SCAN+rVV10, 0.35 (39%) in optB88-vdW and 0.16 (18%) in RPBE. On average rev-vdW-DF2 put the 7 from the gas 0.56 eV (77%) too low, the 5 splittings on the surface 0.29 eV (31%) too low and the 3 recombinations 0.28 eV (22%) too high. In rev-vdW-DF2, 29 differences between them of over 0.2 eV (0.87 on average) were 58% off, and 86% had the right sign. So rev-vdW-DF2 missed our pass mark (0.2 eV and 25%, with differences under 50% off and 85% right in sign). RPBE met it. Trends between faces are barely tested. No measured case had a halogen, a precursor or a large ligand, or was on Mo or a silicide.", "Against 9 binding energies of H, O and small molecules on Ru, Rh and Ir, derived from measurements, the mean absolute error was 0.33 eV (29% of the mean size) in rev-vdW-DF2, 0.49 (43%) in r²SCAN+rVV10, 0.33 (29%) in optB88-vdW and 0.29 (25%) in RPBE. In rev-vdW-DF2, all of them were too strong. RPBE's error is mostly that of NH₃ and two alkanes, which it binds too weakly or not at all. In rev-vdW-DF2, 7 differences between them of over 0.2 eV (0.61 on average) were 25% off, and 100% had the right sign. So rev-vdW-DF2 missed our pass mark (0.2 eV and 25%, with differences under 50% off and 85% right in sign). Trends between faces are barely tested. No measured case had a halogen, a precursor or a large ligand, or was on Mo or a compound."], "this_network": {"fragments": 97, "steps": {"with a saddle": 147, "with no saddle on their lowest proposed path": 1, "with an estimated top": 3}, "layers": 21}, "how_steps_are_given": "Each functional's list is the reaction energy and the barrier (electronic, in eV), and log10 of the rate constant per second at 200, 300 and 400 °C. All are for the bare face, and count from reactants that lie apart, so crowding changes them. A rate is the constant times each reactant's coverage, and a landing's is for one site at its dose's pressure. The bonds and the prefactor are rev-vdW-DF2's, and the prefactor goes with the electronic barrier at 300 °C. The lists of fastest steps rank only scissions, chosen transfers and desorption, and not additions or most other reverse steps, which may be faster.", "cycle": {"simulation": "rev-vdW-DF2's at 400 °C", "outcome": "no growth of RuSi, with solid C favoured", "route": "A closed route for one unit of film, which doesn't run at any useful rate. It's pieced together from the commonest steps in any of that simulation's cycles, with a preference for taking up a co-reactant and for ordinary by-products.", "net": {"reaction": "Ru(acac)3(g) + SiH3N(CH3)2(g) → RuSi(s) + 6/5 CH2CCCCH2(g) + CH3NCH2(g) + 3 CH3CHO(g) + 3 CO(g) + 41/10 H2(g)", "electronic energy, and free energy at 200, 300 and 400 °C with each gas at 1 bar, in eV": {"rev-vdW-DF2": [9.91, 1.06, -0.51, -2.08], "r²SCAN+rVV10": [11.2, 2.35, 0.78, -0.79], "optB88-vdW": [10.09, 1.24, -0.33, -1.9], "RPBE": [7.57, -1.28, -2.85, -4.42]}, "agreement": "The functionals disagree on the sign at 300 °C, where they differ by up to 3.63 eV, or 325% of its mean size.", "by_other_methods": {"about": "Enthalpy at 298 K, partly from measurement. The gases and the solid's free atoms are in each method, in Gaussians, with rev-vdW-DF2's vibrations. The atoms condense by their elements' measured enthalpies of sublimation (CRC Handbook, 2000), and a compound forms from its elements in rev-vdW-DF2. It has no spin–orbit coupling, whose lowering of a heavy atom would put deposition further downhill. No rate or simulation uses it. Against the tabulated enthalpies of 12 reductions of gaseous halides and oxides by H₂, the mean absolute error was 0.46 eV (20% of the mean size) in ωB97M-V, 0.55 (23%) in ωB97M(2) and 0.35 (15%) in CCSD(T). So ωB97M-V missed our pass mark (0.5 eV and 15%). On the 26 reactions by which the slabs' methods were checked, the mean absolute error was 0.72 eV (21% of the mean size) in ωB97M-V, 0.85 (25%) in ωB97M(2) and 0.32 (9.4%) in CCSD(T). On the 3 that burn ligands, the mean absolute error was 1.68 eV (2.7% of the mean size) in ωB97M-V, 1.68 (2.7%) in ωB97M(2) and 0.32 (2.1%) in CCSD(T) (on the 1 that gave a value). No scored case had Rh or Ir.", "enthalpy_at_25_°C_eV": {"ωB97M-V": 8.13, "ωB97M(2)": 8.42}}}, "doses": [{"dose": "Ru(acac)3", "sum": "Ru(acac)3(g) + Si* → RuSi(s) + 3 CH3CHO(g) + 6/5 CH2CC* + 33/10 H2(g) + 27/10 C2* + 3 O*", "steps": [{"step": "Ru(acac)3(g) → Ru(acac)3*", "rev-vdW-DF2": [0.0, 3.6, 3.6, 2.8], "r²SCAN+rVV10": [-1.4, 0.0, 3.6, 3.6, 3.5], "optB88-vdW": [-1.32, 0.0, 3.6, 3.6, 3.3], "RPBE": [2.08, 2.08, -28.8, -24.9, -22.1]}, {"step": "Ru(acac)3* → Ru(acac)2* + acac*", "note": "Its top is the highest of several saddles.", "rev-vdW-DF2": [-1.48, 0.45, 8.8, 9.7, 10.3], "r²SCAN+rVV10": [-1.52, 0.36, 9.8, 10.5, 11.0], "optB88-vdW": [-1.39, 0.41, 9.3, 10.1, 10.6], "RPBE": [-1.03, 0.47, 8.7, 9.6, 10.2], "log10_prefactor": 13.7}, {"step": "Ru(acac)2* → Ru(acac)* + acac*", "note": "Its top is the highest of several saddles.", "rev-vdW-DF2": [0.38, 0.99, 2.4, 4.2, 5.4], "r²SCAN+rVV10": [0.51, 0.95, 2.9, 4.6, 5.8], "optB88-vdW": [0.32, 0.9, 3.4, 5.0, 6.2], "RPBE": [-0.53, 0.86, 3.8, 5.3, 6.4], "log10_prefactor": 12.9}, {"step": "Ru(acac)* → Ru(CH3C(O)CC(CH3)O)* + H*", "rev-vdW-DF2": [0.1, 0.99, 3.3, 4.8, 5.9], "r²SCAN+rVV10": [0.12, 1.11, 2.1, 3.8, 5.1], "optB88-vdW": [0.28, 1.03, 2.8, 4.4, 5.6], "RPBE": [0.83, 1.64, -3.6, -0.9, 1.1], "log10_prefactor": 13.5}, {"step": "Ru(CH3C(O)CC(CH3)O)* → Ru* + CH3C(O)CC(CH3)O*", "rev-vdW-DF2": [0.54, 5.3, 6.6, 7.5], "r²SCAN+rVV10": [0.51, 0.7, 4.9, 6.2, 7.1], "optB88-vdW": [0.28, 0.36, 8.4, 9.1, 9.6], "RPBE": [0.32, 0.63, 5.6, 6.8, 7.6], "log10_prefactor": 12.3}, {"step": "acac* → CH3C(O)CC(CH3)O* + H*", "times": "2", "rev-vdW-DF2": [-0.08, 0.59, 8.6, 9.5, 10.1], "r²SCAN+rVV10": [0.0, 0.64, 8.0, 9.0, 9.7], "optB88-vdW": [-0.17, 0.62, 8.2, 9.2, 9.9], "RPBE": [-0.27, 0.44, 10.2, 10.8, 11.3], "log10_prefactor": 14.7}, {"step": "CH3C(O)CC(CH3)O* → CH3C(C)O* + CH3CO*", "times": "3", "rev-vdW-DF2": [0.5, 1.01, 2.0, 3.8, 5.0], "r²SCAN+rVV10": [0.52, 0.99, 2.2, 3.9, 5.1], "optB88-vdW": [0.61, 1.16, 0.3, 2.4, 3.8], "RPBE": [0.81, 1.55, -3.8, -1.0, 0.9], "log10_prefactor": 12.6}, {"step": "CH3C(C)O* → CH3CC* + O*", "times": "3", "rev-vdW-DF2": [0.02, 0.78, 5.3, 6.7, 7.7], "r²SCAN+rVV10": [-0.2, 0.67, 6.5, 7.7, 8.6], "optB88-vdW": [0.12, 0.88, 4.3, 5.9, 7.0], "RPBE": [0.18, 0.9, 4.0, 5.7, 6.8], "log10_prefactor": 13.6}, {"step": "CH3CC* → CH2CC* + H*", "times": "3", "rev-vdW-DF2": [0.5, 1.27, 0.4, 2.5, 3.9], "r²SCAN+rVV10": [0.56, 1.37, -0.7, 1.6, 3.2], "optB88-vdW": [0.47, 1.31, 0.0, 2.1, 3.6], "RPBE": [0.55, 1.43, -1.3, 1.1, 2.7], "log10_prefactor": 13.6}, {"step": "CH2CC* → CH2C* + C*", "times": "9/5", "rev-vdW-DF2": [0.08, 1.48, -3.0, -0.3, 1.6], "r²SCAN+rVV10": [-0.04, 1.4, -2.2, 0.3, 2.1], "optB88-vdW": [0.13, 1.59, -4.2, -1.3, 0.7], "RPBE": [0.53, 1.86, -7.1, -3.7, -1.3], "log10_prefactor": 12.6}, {"step": "CH2C* → CHC* + H*", "times": "9/5", "rev-vdW-DF2": [0.85, 1.44, -0.5, 2.0, 3.7], "r²SCAN+rVV10": [0.84, 1.44, -0.5, 2.0, 3.7], "optB88-vdW": [0.92, 1.54, -1.6, 1.1, 2.9], "RPBE": [0.91, 1.51, -1.3, 1.3, 3.2], "log10_prefactor": 14.6}, {"step": "CHC* → C2* + H*", "times": "9/5", "rev-vdW-DF2": [0.86, 1.57, -2.7, 0.1, 2.0], "r²SCAN+rVV10": [0.96, 1.71, -4.2, -1.2, 0.9], "optB88-vdW": [0.74, 1.4, -0.9, 1.5, 3.2], "RPBE": [0.86, 1.6, -3.0, -0.2, 1.7], "log10_prefactor": 13.8}, {"step": "CH3CO* + H* → CH3CHO*", "times": "3", "rev-vdW-DF2": [0.16, 0.52, 6.7, 7.7, 8.4], "r²SCAN+rVV10": [0.18, 0.5, 6.9, 7.8, 8.5], "optB88-vdW": [0.0, 0.55, 6.3, 7.4, 8.1], "RPBE": [0.1, 0.52, 6.7, 7.7, 8.4], "log10_prefactor": 12.2}, {"step": "CH3CHO* → CH3CHO(g)", "times": "3", "rev-vdW-DF2": [0.74, 0.74, 10.7, 11.9, 12.8], "r²SCAN+rVV10": [0.81, 0.81, 10.0, 11.4, 12.3], "optB88-vdW": [0.85, 0.85, 9.6, 11.0, 11.9], "RPBE": [-0.07, 0.0, 13.0, 13.1, 13.1], "log10_prefactor": 18.5}, {"step": "2 C* → C2*", "times": "9/10", "note": "Its top isn't a converged saddle, but is held where a learned potential's was.", "rev-vdW-DF2": [-0.04, 0.5, 2.7, 4.3], "r²SCAN+rVV10": [0.17, 1.46, -2.1, 0.6, 2.5], "optB88-vdW": [-0.14, 1.2, 0.7, 2.9, 4.4], "RPBE": [-0.55, 1.02, 2.6, 4.4, 5.7], "log10_prefactor": 13.4}, {"step": "2 H* → H2*", "times": "33/10", "rev-vdW-DF2": [0.1, 0.2, 10.9, 11.2, 11.5], "r²SCAN+rVV10": [0.07, 0.17, 11.2, 11.5, 11.7], "optB88-vdW": [0.12, 0.24, 10.4, 10.8, 11.2], "RPBE": [0.05, 0.16, 11.3, 11.6, 11.8], "log10_prefactor": 12.9}, {"step": "H2* → H2(g)", "times": "33/10", "rev-vdW-DF2": [0.35, 0.35, 11.5, 12.1, 12.4], "r²SCAN+rVV10": [0.48, 0.48, 10.1, 10.9, 11.4], "optB88-vdW": [0.26, 0.26, 12.5, 12.8, 13.1], "RPBE": [0.13, 0.13, 13.0, 13.1, 13.1], "log10_prefactor": 15.1}, {"step": "Ru* → Ru(s)", "reaction_energy_eV": {"rev-vdW-DF2": -1.86, "r²SCAN+rVV10": -1.65, "optB88-vdW": -1.77, "RPBE": -1.63}}, {"step": "Ru(s) + Si* → RuSi(s)", "reaction_energy_eV": {"rev-vdW-DF2": -1.31, "r²SCAN+rVV10": -1.58, "optB88-vdW": -1.2, "RPBE": -1.47}}]}, {"dose": "SiH3N(CH3)2", "sum": "SiH3N(CH3)2(g) + 6/5 CH2CC* + 27/10 C2* + 3 O* → 6/5 CH2CCCCH2(g) + CH3NCH2(g) + 3 CO(g) + 4/5 H2(g) + Si*", "steps": [{"step": "SiH3N(CH3)2(g) → SiH3N(CH3)2*", "rev-vdW-DF2": [-2.11, 0.0, 5.0, 4.9, 4.9], "r²SCAN+rVV10": [-2.32, 0.0, 5.0, 4.9, 4.9], "optB88-vdW": [-1.94, 0.0, 5.0, 4.9, 4.9], "RPBE": [-0.89, 0.0, 5.0, 4.9, 4.9]}, {"step": "SiH3N(CH3)2* → SiH2N(CH3)2* + H*, with no saddle by assumption", "note": "Many starts of SiH3N(CH3)2* fell apart as they relaxed on the learned potential PET-MAD, so the simulation lets it split and rejoin with no saddle, beside any path that has one. DFT didn't test that.", "reaction_energy_eV": {"rev-vdW-DF2": -0.07, "r²SCAN+rVV10": -0.03, "optB88-vdW": -0.1, "RPBE": -0.06}}, {"step": "SiH2N(CH3)2* → SiHN(CH3)2* + H*", "rev-vdW-DF2": [0.17, 0.48, 9.1, 9.9, 10.5], "r²SCAN+rVV10": [0.23, 0.59, 8.0, 9.0, 9.7], "optB88-vdW": [0.16, 0.49, 9.0, 9.9, 10.5], "RPBE": [0.18, 0.51, 8.8, 9.7, 10.3], "log10_prefactor": 14.2}, {"step": "SiHN(CH3)2* → SiN(CH3)2* + H*", "rev-vdW-DF2": [0.06, 0.4, 11.3, 11.9, 12.4], "r²SCAN+rVV10": [-0.03, 0.36, 11.7, 12.3, 12.7], "optB88-vdW": [0.17, 0.53, 9.9, 10.8, 11.4], "RPBE": [-0.24, 0.12, 13.0, 13.1, 13.1], "log10_prefactor": 15.4}, {"step": "SiN(CH3)2* → N(CH3)2* + Si*", "rev-vdW-DF2": [1.07, 1.23, -0.7, 1.5, 3.1], "r²SCAN+rVV10": [1.48, -3.3, -0.6, 1.3], "optB88-vdW": [1.01, 1.1, 0.7, 2.7, 4.1], "RPBE": [1.55, 1.55, -4.1, -1.2, 0.8], "log10_prefactor": 12.4}, {"step": "N(CH3)2* → CH3NCH2* + H*", "rev-vdW-DF2": [0.12, 0.7, 6.3, 7.4, 8.2], "r²SCAN+rVV10": [0.13, 0.69, 6.5, 7.6, 8.3], "optB88-vdW": [0.24, 0.87, 4.6, 6.0, 7.0], "RPBE": [0.3, 0.89, 4.4, 5.8, 6.9], "log10_prefactor": 13.6}, {"step": "CH3NCH2* → CH3NCH2(g)", "rev-vdW-DF2": [1.27, 1.27, 5.5, 7.7, 9.2], "r²SCAN+rVV10": [1.37, 1.37, 4.4, 6.8, 8.4], "optB88-vdW": [1.24, 1.24, 5.9, 8.0, 9.4], "RPBE": [0.24, 0.24, 13.0, 13.1, 13.1], "log10_prefactor": 18.8}, {"step": "C2* + H* → CHC*", "times": "6/5", "rev-vdW-DF2": [-0.86, 0.71, 5.2, 6.5, 7.4], "r²SCAN+rVV10": [-0.96, 0.75, 4.8, 6.1, 7.1], "optB88-vdW": [-0.74, 0.66, 5.7, 6.9, 7.7], "RPBE": [-0.86, 0.74, 4.8, 6.2, 7.1], "log10_prefactor": 12.7}, {"step": "CHC* + H* → CH2C*", "times": "6/5", "rev-vdW-DF2": [-0.85, 0.59, 6.3, 7.4, 8.2], "r²SCAN+rVV10": [-0.84, 0.6, 6.2, 7.3, 8.1], "optB88-vdW": [-0.92, 0.62, 5.9, 7.1, 7.9], "RPBE": [-0.91, 0.6, 6.2, 7.3, 8.1], "log10_prefactor": 12.6}, {"step": "CH2CC* + CH2C* → CH2CCCCH2*", "times": "6/5", "rev-vdW-DF2": [0.22, 1.02, 2.4, 4.2, 5.6], "r²SCAN+rVV10": [0.19, 1.1, 1.5, 3.5, 5.0], "optB88-vdW": [0.29, 1.03, 2.2, 4.1, 5.5], "RPBE": [0.34, 1.01, 2.5, 4.3, 5.6], "log10_prefactor": 13.2}, {"step": "CH2CCCCH2* → CH2CCCCH2(g)", "times": "6/5", "rev-vdW-DF2": [2.5, 2.5, -6.6, -2.1, 1.1], "r²SCAN+rVV10": [2.78, 2.78, -9.6, -4.6, -1.1], "optB88-vdW": [2.29, 2.29, -4.4, -0.3, 2.6], "RPBE": [0.91, 0.91, 10.3, 11.8, 12.9], "log10_prefactor": 19.9}, {"step": "C2* → 2 C*", "times": "3/2", "note": "Its top isn't a converged saddle, but is held where a learned potential's was.", "rev-vdW-DF2": [0.04, -0.1, 2.1, 3.7], "r²SCAN+rVV10": [-0.17, 1.29, -0.5, 1.9, 3.5], "optB88-vdW": [0.14, 1.34, -1.0, 1.4, 3.1], "RPBE": [0.55, 1.57, -3.5, -0.6, 1.4], "log10_prefactor": 13.2}, {"step": "C* + O* → CO*", "times": "3", "rev-vdW-DF2": [-0.97, 1.85, -6.1, -2.7, -0.3], "r²SCAN+rVV10": [-0.8, 2.07, -8.4, -4.6, -1.9], "optB88-vdW": [-0.95, 1.83, -5.9, -2.5, -0.1], "RPBE": [-1.68, 1.66, -4.0, -1.0, 1.2], "log10_prefactor": 13.6}, {"step": "CO* → CO(g)", "times": "3", "rev-vdW-DF2": [1.77, 1.77, -2.3, 0.8, 3.0], "r²SCAN+rVV10": [1.87, 1.87, -3.4, -0.1, 2.2], "optB88-vdW": [1.72, 1.72, -1.7, 1.3, 3.4], "RPBE": [1.4, 1.4, 1.7, 4.1, 5.7], "log10_prefactor": 16.4}, {"step": "2 H* → H2*", "times": "4/5", "values": "as above"}, {"step": "H2* → H2(g)", "times": "4/5", "values": "as above"}]}]}, "competing_reactions": {"fastest_steps_of_each_reactant_and_ligand": {"Ru(acac)3*": [{"step": "Ru(acac)3* → Ru(acac)3(g)", "rev-vdW-DF2": [10.1, 12.3, 13.1], "r²SCAN+rVV10": [1.4, 1.4, 8.4, 11.0, 12.7], "optB88-vdW": [1.32, 1.32, 9.3, 11.7, 13.1], "RPBE": [-2.08, 0.0, 13.0, 13.1, 13.1], "log10_prefactor": 23.3}, {"step": "Ru(acac)3* → Ru(acac)2* + acac*", "values": "as above"}, {"step": "Ru(acac)3* → Ru(CH3C(O)CC(CH3)O)(acac)2* + H*", "rev-vdW-DF2": [-1.22, 0.84, 6.3, 7.6, 8.6], "r²SCAN+rVV10": [-1.28, 0.92, 5.4, 6.9, 8.0], "optB88-vdW": [-1.29, 0.88, 5.8, 7.2, 8.3], "RPBE": [-0.96, 0.88, 5.8, 7.3, 8.3], "log10_prefactor": 15.0}], "SiH3N(CH3)2*": [{"step": "SiH3N(CH3)2* → SiH2N(CH3)2* + H*, with no saddle by assumption", "values": "as above"}, {"step": "SiH3N(CH3)2* → SiH2N(CH3)2* + H*", "rev-vdW-DF2": [-0.07, 0.13, 12.0, 12.2, 12.3], "r²SCAN+rVV10": [-0.03, 0.17, 11.6, 11.9, 12.1], "optB88-vdW": [-0.1, 0.11, 12.3, 12.4, 12.5], "RPBE": [-0.06, 0.16, 11.8, 12.0, 12.1], "log10_prefactor": 13.4}, {"step": "SiH3N(CH3)2* → N(CH3)2* + SiH3*", "rev-vdW-DF2": [0.64, 1.11, 2.0, 4.0, 5.4], "r²SCAN+rVV10": [0.72, 1.15, 1.6, 3.6, 5.1], "optB88-vdW": [0.55, 1.02, 2.9, 4.8, 6.0], "RPBE": [0.62, 1.11, 2.0, 4.0, 5.4], "log10_prefactor": 13.7}, {"step": "SiH3N(CH3)2* → SiH3N(CH3)2(g)", "rev-vdW-DF2": [2.11, 2.11, -3.1, 0.7, 3.4], "r²SCAN+rVV10": [2.32, 2.32, -5.4, -1.2, 1.8], "optB88-vdW": [1.94, 1.94, -1.3, 2.2, 4.6], "RPBE": [0.89, 0.89, 10.0, 11.5, 12.5], "log10_prefactor": 19.3}], "acac*": [{"step": "acac* → CH3C(O)CC(CH3)O* + H*", "values": "as above"}]}, "the_precursor_alone": {"about": "One dose and purge of the precursor on the clean face at 400 °C, in rev-vdW-DF2's simulation.", "gases_given_off_less_taken_up_per_nm2": {"H2(g)": 2.7, "Ru(acac)3(g)": -0.27, "CO(g)": 0.031, "CH3CHO(g)": 0.027, "C2H2(g)": 0.025}, "left_on_each_nm2": {"C2*": 1.7, "O*": 1.5, "C*": 0.45}, "one_of_its_routes": "3 RuSi(s) + Ru(acac)3(g) → Ru4Si3(s) + 21/2 H2(g) + 15/2 C2* + 6 O*", "steps": [{"step": "Ru(acac)3(g) → Ru(acac)3*", "values": "as above"}, {"step": "Ru(acac)3* → Ru(acac)2* + acac*", "values": "as above"}, {"step": "Ru(acac)2* → Ru(acac)* + acac*", "values": "as above"}, {"step": "Ru(acac)* → Ru(CH3C(O)CC(CH3)O)* + H*", "values": "as above"}, {"step": "Ru(CH3C(O)CC(CH3)O)* → Ru* + CH3C(O)CC(CH3)O*", "values": "as above"}, {"step": "acac* → CH3C(O)CC(CH3)O* + H*", "times": "2", "values": "as above"}, {"step": "CH3C(O)CC(CH3)O* → CH3CCC(CH3)O* + O*", "times": "3", "rev-vdW-DF2": [-0.03, 1.03, 2.1, 3.8, 5.1], "r²SCAN+rVV10": [-0.16, 0.92, 3.2, 4.8, 5.9], "optB88-vdW": [0.05, 1.18, 0.5, 2.5, 4.0], "RPBE": [0.46, 1.62, -4.2, -1.3, 0.7], "log10_prefactor": 12.9}, {"step": "CH3CCC(CH3)O* → CH3C(O)CCCH2* + H*", "times": "3", "rev-vdW-DF2": [0.38, 0.73, 6.2, 7.3, 8.1], "r²SCAN+rVV10": [0.28, 0.63, 7.2, 8.2, 8.9], "optB88-vdW": [0.54, 0.92, 4.2, 5.7, 6.8], "RPBE": [0.58, 0.93, 4.1, 5.6, 6.7], "log10_prefactor": 13.8}, {"step": "CH3C(O)CCCH2* → CH3CCCCH2* + O*", "times": "3", "rev-vdW-DF2": [0.41, 1.15, 1.4, 3.5, 4.9], "r²SCAN+rVV10": [0.35, 1.17, 1.2, 3.3, 4.8], "optB88-vdW": [0.39, 1.1, 2.0, 4.0, 5.4], "RPBE": [0.72, 0.8, 3.0, 4.5], "log10_prefactor": 13.6}, {"step": "CH3CCCCH2* → CH2CCCCH2* + H*", "times": "3", "rev-vdW-DF2": [0.32, 0.78, 5.7, 6.9, 7.8], "r²SCAN+rVV10": [0.28, 0.78, 5.7, 6.9, 7.8], "optB88-vdW": [0.38, 0.89, 4.5, 6.0, 7.0], "RPBE": [0.49, 0.94, 4.0, 5.5, 6.6], "log10_prefactor": 13.8}, {"step": "CH2CCCCH2* → CH2CC* + CH2C*", "times": "3", "rev-vdW-DF2": [-0.22, 0.8, 5.4, 6.8, 7.9], "r²SCAN+rVV10": [-0.19, 0.91, 4.2, 5.9, 7.0], "optB88-vdW": [-0.29, 0.74, 6.0, 7.4, 8.3], "RPBE": [-0.34, 0.67, 6.8, 8.0, 8.9], "log10_prefactor": 13.9}, {"step": "CH2CC* → CH2C* + C*", "times": "3", "values": "as above"}, {"step": "CH2C* → CHC* + H*", "times": "6", "values": "as above"}, {"step": "CHC* → C2* + H*", "times": "6", "values": "as above"}, {"step": "2 C* → C2*", "times": "3/2", "values": "as above"}, {"step": "2 H* → H2*", "times": "21/2", "values": "as above"}, {"step": "H2* → H2(g)", "times": "21/2", "values": "as above"}, {"step": "Ru* → Ru(s)", "values": "as above"}, {"step": "4 RuSi(s) → Ru4Si3(s) + Si*", "times": "3/4", "reaction_energy_eV": {"rev-vdW-DF2": 1.35, "r²SCAN+rVV10": 1.62, "optB88-vdW": 1.16, "RPBE": 1.5}}, {"step": "4/3 Ru(s) + Si* → 1/3 Ru4Si3(s)", "times": "3/4", "reaction_energy_eV": {"rev-vdW-DF2": -1.29, "r²SCAN+rVV10": -1.57, "RPBE": -1.47}}]}, "by_thermodynamics": {"about": "Each reactant's most favourable overall reaction by itself or with the film, whatever its rate, among the calculated solids and this network's gases, by rev-vdW-DF2's free energy at 300 °C.", "Ru(acac)3": {"reaction": "3 RuSi(s) + Ru(acac)3(g) → 3 SiO2(s) + 4 Ru(s) + 39/4 C(s) + 21/4 CH4(g)", "electronic energy, and free energy at 200, 300 and 400 °C with each gas at 1 bar, in eV": {"rev-vdW-DF2": [-15.45, -17.51, -17.87, -18.21], "r²SCAN+rVV10": [-16.21, -18.27, -18.63, -18.97], "optB88-vdW": [-16.52, -18.58, -18.94, -19.27], "RPBE": [-13.16, -15.22, -15.58, -15.92]}, "agreement": "The functionals agree on the sign at 300 °C, where they differ by up to 3.36 eV, or 19% of its mean size."}, "SiH3N(CH3)2": {"reaction": "1/2 RuSi(s) + SiH3N(CH3)2(g) → 1/4 Ru2Si3(s) + 1/4 Si3N4(s) + 1/2 H2(g) + 2 CH4(g)", "electronic energy, and free energy at 200, 300 and 400 °C with each gas at 1 bar, in eV": {"rev-vdW-DF2": [-3.24, -3.9, -4.04, -4.17], "r²SCAN+rVV10": [-3.5, -4.17, -4.3, -4.44], "optB88-vdW": [-3.28, -3.95, -4.08, -4.22], "RPBE": [-3.0, -3.67, -3.81, -3.94]}, "agreement": "The functionals agree on the sign at 300 °C, where they differ by up to 0.49 eV, or 12% of its mean size."}}, "decomposition_in_the_gas": {"method": "Single points in Gaussian bases in our DFT code, on PBE0-D3(BJ) structures, for the single steps that a search with the learned potential OrbMol-v2 found likeliest. Saddles have transition-state theory's rates, and bonds that break without one a ceiling, from rejoining at every collision. The rates are for 10 Pa of the vapour in 100 Pa of N2, and are forward ones alone, so less is lost where the products rejoin. Surfaces, chains and routes of several steps aren't counted, and can be far faster. Against 5 measured rates of silanes' and aluminium alkyls' eliminations at high pressure, the rates were off by a mean factor of 18.1 in ωB97M-V, 19.8 in PBE0-D3(BJ) and 86.0 in r²SCAN-D4. As free-energy barriers, in ωB97M-V, 8 differences between them of over 0.2 eV (0.68 on average) were 29% off, and 100% had the right sign. So ωB97M-V missed our pass mark (tenfold, with differences under 50% off and 85% right in sign). No transition metal's rate was checked, nor the slowing at low pressure. These rates aren't in the simulation.", "Ru(acac)3": {"fastest_at_400_°C": "Ru(acac)3 → Ru(CH3C(O)CHCO)(acac)2 + CH3", "log10 of a ceiling on the calculated channels' forward rate per second at 200, 300 and 400 °C": {"ωB97M-V": [-11.2, -6.0, -2.2], "PBE0-D3(BJ)": [-10.8, -5.5, -1.7], "r²SCAN-D4": [-7.6, -3.1, 0.1], "ωB97M(2)": [-9.3, -4.5, -1.1]}}, "SiH3N(CH3)2": {"fastest_at_400_°C": "SiH3N(CH3)2 → SiHN(CH3)2 + H2", "log10 of the calculated channels' forward rate per second at 200, 300 and 400 °C": {"ωB97M-V": [-14.8, -9.8, -6.3], "PBE0-D3(BJ)": [-13.4, -8.7, -5.3], "r²SCAN-D4": [-12.9, -8.3, -4.9], "ωB97M(2)": [-15.8, -10.6, -7.0], "CCSD(T)": [-15.0, -10.0, -6.5]}}}}, "simulated_growth": {"about": "Simulated every 25 °C. Growth is the metal's atoms a nm² in the last cycle, and counts from 0.15. It's unlimited, as in chemical vapour deposition, if it's over 30 or if a dose of the precursor by itself still deposits over a quarter as much after 200 to 1,900 s of it, on the shared steps, which lack any traps or routes that this cycle's add. That deposit may then still be changing, by tenfold or more. What one reactant deposits otherwise is named at about that share, and etching is a net loss of the metal. Such rates assume an endless supply of gas. Self-limited growth needn't be saturated, since the cycle may clear the residues that stop a reactant by itself. A window is where growth is self-limited, the metal's share of the deposit is within 9 at.% of the film's, the precursor doesn't go on depositing with its residues, and no foreign solid is named. One is named only if it's favoured at the end of every dose (in unlimited growth, of the precursor's), among the elements and the incomplete set of compounds, nearly all binary, that were calculated. The face also has to hold over one atom a nm² of each of its foreign elements, even if only in whole ligands, so a solid may be favoured within a window too. Of several, the one that gains most for each of its atoms is named, though another may be more stable. All four functionals put every checked deposition from a halide, a carbonyl or RuO4 too far uphill, by about half of its enthalpy's mean size, so a lack of growth, or etching, may be false even where they agree.", "doubt": "The precursor's carbon has no sink in the model's main runs, so any that stays shuts the face, and limits the growth by assumption. A lack of deposition by the precursor alone, or a window's upper end, is therefore no sign that it's stable. In the other limit, if its carbon can also become graphite with no barrier, which may be too easy, the precursor alone still stops up to 650 °C in rev-vdW-DF2. Other residues, or fragments that don't reach bare C, can still shut the face, so that is no sign of stability either. Near or below the simulated amounts of O*, DFT's layers rebuild the face or react, so their saturation is unsure, and a real face may go on reacting.", "rev-vdW-DF2": {"outcomes": {"50 to 75 °C": "no growth of RuSi, with solid SiO2 favoured", "100 to 125 °C": "no growth of RuSi, with solid C favoured", "150 to 250 °C": "no growth of RuSi, with solid SiO2 favoured", "275 to 300 °C": "no growth of RuSi, with solid C favoured", "325 to 350 °C": "no growth of RuSi, with solid SiO2 favoured", "375 to 650 °C": "no growth of RuSi, with solid C favoured"}, "°C": [100, 150, 200, 250, 300, 350, 400], "Ru in a cycle": [0, 0, 0, 0, 0, 0, 0], "Si in a cycle": [0, 0, 0, 0, 0, 0, 0], "Ru from the precursor alone, with no sink for its carbon": [0, 0, 0, 0, 0, 0, 0], "Ru from the precursor alone, if its residues can form solids, and its carbon graphite, with no barrier": [0, 0, 0, 0, 0, 0, 0], "C left in broken ligands by its first dose": [11, 12, 9.3, 9.0, 7.7, 5.4, 3.9], "at_400_°C_where_the_cycles_give_no_growth": {"left_on_each_nm2": {"Si*": 14, "C2*": 3.8, "O*": 0.53, "C*": 0.069}, "most_limiting_step": "C2H2* → C2H2(g), in the dose and purge of SiH3N(CH3)2. Its barrier on the bare face is 1.87 eV. Made ten times faster both ways, it raises the growth a few cycles later from 0.0014 to 0.0022, the most of 1 tried that pile up no residue. Over the last 20 of 200 more cycles the mean growth is 0.012 with that haste, and 0.00041 without."}}, "r²SCAN+rVV10": {"outcomes": {"50 °C": "no growth of RuSi, with solid SiO2 favoured", "75 to 100 °C": "no growth of RuSi, with solid C favoured", "125 to 450 °C": "no growth of RuSi, with solid SiO2 favoured", "475 to 650 °C": "no growth of RuSi, with solid C favoured"}, "°C": [100, 150, 200, 250, 300, 350, 400], "Ru in a cycle": [0, 0, 0, 0, 0, 0, 0], "Si in a cycle": [0.0064, 0, 0, 0, 0, 0, 0], "Ru from the precursor alone, with no sink for its carbon": [0, 0, 0, 0, 0, 0, 0], "Ru from the precursor alone, if its residues can form solids, and its carbon graphite, with no barrier": [0, 0, 0, 0, 0.011, 0, 0], "C left in broken ligands by its first dose": [13, 13, 8.6, 8.8, 8.7, 7.1, 5.5], "at_400_°C_where_the_cycles_give_no_growth": {"left_on_each_nm2": {"Si*": 14, "C2*": 2.9, "O*": 2.6, "CHC*": 0.17}, "most_limiting_step": "C* + O* → CO*, in the dose and purge of SiH3N(CH3)2. Its barrier on the bare face is 2.07 eV. Made ten times faster both ways, it raises the growth a few cycles later from 0.0011 to 0.005, the most of 2 tried that pile up no residue. Over the last 20 of 200 more cycles the mean growth is 0.0051 with that haste, and 0.0011 without."}}, "optB88-vdW": {"outcomes": {"50 to 425 °C": "no growth of RuSi, with solid SiO2 favoured", "450 to 650 °C": "no growth of RuSi, with solid C favoured"}, "°C": [100, 150, 200, 250, 300, 350, 400], "Ru in a cycle": [0, 0, 0, 0, 0, 0, 0], "Si in a cycle": [0, 0, 0, 0, 0, 0, 0], "Ru from the precursor alone, with no sink for its carbon": [0, 0, 0, 0, 0, 0, 0], "Ru from the precursor alone, if its residues can form solids, and its carbon graphite, with no barrier": [0, 0, 0.0057, 0, 0, 0.0056, 0], "C left in broken ligands by its first dose": [12, 11, 8.6, 8.8, 9.0, 8.0, 6.3], "at_400_°C_where_the_cycles_give_no_growth": {"left_on_each_nm2": {"Si*": 14, "O*": 3.1, "C2*": 3.1}, "most_limiting_step": "None was found within a few cycles, but making CHC* + H* → C2H2* ten times faster both ways helps later. Over the last 20 of 200 more cycles the mean growth is 0.00062 with that haste, and 0.00039 without. No other step was followed so long."}}, "RPBE": {"outcomes": {"50 °C": "no growth of RuSi", "75 to 200 °C": "no growth of RuSi, with solid C favoured", "225 to 650 °C": "no growth of RuSi"}, "°C": [100, 150, 200, 250, 300, 350, 400], "Ru in a cycle": [0, 0, 0, 0, 0, 0, 0], "Si in a cycle": [0, 0, 0, 0, 0, 0, 0], "Ru from the precursor alone, with no sink for its carbon": [0, 0, 0, 0, 0, 0, 0], "Ru from the precursor alone, if its residues can form solids, and its carbon graphite, with no barrier": [0, 0, 0, 0, 0, 0, 0], "C left in broken ligands by its first dose": [0, 0, 0, 0, 0, 0, 0], "at_400_°C_where_the_cycles_give_no_growth": {"left_on_each_nm2": {"Si*": 12}}}, "rev-vdW-DF2, if every adsorbate crowds every other": {"50 to 75 °C": "no growth of RuSi, with solid C favoured", "100 to 175 °C": "no growth of RuSi, with solid SiO2 favoured", "200 °C": "no growth of RuSi, with solid C favoured", "225 to 425 °C": "no growth of RuSi, with solid SiO2 favoured", "450 to 650 °C": "no growth of RuSi"}}, "one_simulated_cycle": {"about": "Cycle 100 of rev-vdW-DF2's simulation at 400 °C, on each nm². Only the largest amounts are given.", "doses": [{"dose": "Ru(acac)3", "gases_given_off_less_taken_up": {"H2(g)": 0.0098}, "left_after_its_purge": {"Si*": 14, "C2*": 3.8, "O*": 0.53, "C*": 0.067}, "change_in_solids": {}}, {"dose": "SiH3N(CH3)2", "gases_given_off_less_taken_up": {"H2(g)": 0.01, "CO(g)": 0.009}, "left_after_its_purge": {"Si*": 14, "C2*": 3.8, "O*": 0.53, "C*": 0.069}, "change_in_solids": {}}], "atoms_still_piling_up_in_each_cycle": {"C": 0.0051}}, "simulated_window_up_to_400_°C": {"rev-vdW-DF2": "none", "r²SCAN+rVV10": "none", "optB88-vdW": "none", "RPBE": "none", "agreement": "No functional has one.", "rev-vdW-DF2, if every adsorbate crowds every other": "none"}}